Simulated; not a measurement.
{"formula": "TaVCrRu", "space_group": "P4mm", "property": "optical response and colour of a metal", "method": {"name": "r²SCAN", "program": "dft", "known_error": "In our tests on 21 metals, its reflectance near 633 nm missed the measured one by 4 percentage points in the median, but by 19 to 28 in copper, TiN and AuAl₂, and in an earlier test by 38 in VN."}, "notes": ["The spectrum is that of independent particles, without local fields or spin–orbit coupling. The free electrons' damping isn't calculated, but taken as 0.1 eV. The transitions between bands are smeared by 0.1 eV, and their lifetimes, which would smooth peaks and dips, are left out.", "A reflectance is a flat surface's at normal incidence, and the colour is that of its mirror reflection in daylight. They and ε are means over polarisations. The film is free-standing and has that mean ε, and the sunlight is AM1.5G. The sphere is far smaller than the wavelength, and a value for a range is a mean over photon energy. The dip is the lowest clear local minimum from 390 to 750 nm, and its place is only rough.", "The lowest plasmon is taken as the first energy at which ε₁ rises through zero with an ε₂ under 2, or under 5 if that zero is sharp. The strongest peak of energy loss can lie far higher. Over 8 eV ε₁ often grazes zero, so the plasmon can be many eV wide, and another zero could have counted. Its energy hasn't been tested against measurement.", "The remaining notes are on the crystal's structure and ground state.", "r²SCAN puts the magnetic metals Cr, Fe and Co too low in energy beside many of their compounds, so one that has been made can seem unstable, most of all where that element is among its competing phases."], "structure": {"cell": {"a": 3.027, "c": 6.096}, "sites": [["Ta", "1a", 0, 0, 0], ["V", "1a", 0, 0, 0.4791], ["Cr", "1b", 0.5, 0.5, 0.2542], ["Ru", "1b", 0.5, 0.5, 0.731]], "relaxed_in": "r²SCAN", "starting_structure": "a calculated one from the Alexandria database"}, "values": {"unscreened_plasma_energy_of_free_electrons_eV": 3.86, "least_unscreened_plasma_energy_over_polarisations_eV": 3.58, "polarisation_of_plasmon_and_onset": "across c", "lowest_plasmon_eV": 11.33, "interband_onset_eV": null, "reflectance_percent": {"450 nm": 56, "550 nm": 58, "633 nm": 60, "650 nm": 60}, "permittivity_at_633_nm": {"ε1": 2.5, "ε2": 32}, "dip_in_reflectance": {"wavelength_nm": 460, "reflectance_percent": 56}, "interband_ε2": {"0.5 eV": 65, "0.75 eV": 42, "1 eV": 43, "1.25 eV": 55, "1.5 eV": 54, "2 eV": 31, "3 eV": 28, "5 eV": 13}, "colour_CIELAB": {"L*": 81, "a*": 0, "b*": 2, "C*": 2}, "sunlight_absorbed_by_an_opaque_piece_percent": 38, "daylight_through_a_10_nm_film_percent": 14, "width_of_hyperbolic_range_eV": 0.0, "absorption_of_a_small_sphere_in_water_um2_per_um3": {"400 to 700 nm": 8.6, "700 to 1350 nm": 2.7}, "mean_interband_ε2_from_800_to_2500_nm": 50}, "ground_state": {"method": "r²SCAN", "program": "dft", "energy_above_hull_meV_per_atom": 54, "magnetic_order": "none"}, "notes_on_the_results": {"notes": ["The free electrons' plasma energy is 3.86 eV (4.0 across c and 3.6 along c). The plasmon is given for light polarised across c, where the crystal conducts best. That polarisation's ε₁ first rises through zero at 0.69 eV, but with an ε₂ of 51 that is too damped to count as a plasmon. The lowest zero that is sharp, or has little loss, is the plasmon at 11.33 eV.", "Up to 8 eV, the mean ε₂ of the transitions between bands has a local peak of 61 at 1.4 eV. For light polarised across c, the ε₂ of the transitions between bands is already over 1 at 0.3 eV, the lowest energy that is looked at, so no onset is given. A clear window, in which it stays under 1 just above the plasmon, is looked for only where the plasmon lies under 5 eV.", "The absorption of a small sphere of it in water has no strong, clear peak between 0.5 and 5 eV, but rises to 37 μm² per μm³ by 5 eV. The sphere's plasmon needs ε₁ near −3.5 and a small ε₂.", "From 3.18 eV to 3.43 eV, ε₁ is negative for one polarisation and positive for another, and that is the widest of several such stretches. But to count as hyperbolic it has to be larger in size than ε₂ in both, and no such range is 0.05 eV wide. Within that stretch it comes nearest at 3.31 eV, where ε is −3.3 + 28i across c and 3.4 + 28i along c."]}, "run_times": {"this_property": ["r²SCAN single point with independent-particle optics (4 atoms, 980 k-points, 245-point k-mesh for the optics, 68 bands, k·p interpolation between the k-points): 37 s on 4 vCPUs (AMD EPYC)."]}}